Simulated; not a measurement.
{"formula": "Sr4Fe3InO12", "space_group": "Im-3m", "property": "plasma frequency and Fermi velocity", "method": {"name": "r²SCAN+U (U = 2.5 eV on Fe)", "program": "The DFT code and BoltzTraP2 26.3.1", "known_error": "In our tests on 28 metals, its plasma frequencies missed the measured ones by 13% in the median and were mostly too high, most of all in the magnets Fe and FeSn, at 1.7 and 2.6 times the measured."}, "notes": ["BoltzTraP2 interpolated the bands from 47 irreducible k-points. The sums over the Fermi surface are at 300 K, without spin–orbit coupling. The plasma frequency is Drude's, unscreened. All electrons are taken to have one mean free path λ, which isn't calculated. Correlations that make electrons heavier are left out.", "These figures depend on the U, and this method can leave a real Mott insulator metallic.", "These are the figures of the magnetic order that is given, and can change much with that order.", "The remaining notes are on the crystal's structure and ground state.", "r²SCAN+U can choose the wrong magnetic order, or give one to a crystal that really has none."], "caution": "The crystal's structure or ground state is in some doubt; see the notes after the results.", "structure": {"cell": {"a": 7.819}, "sites": [["Sr", "8c", 0.25, 0.25, 0.25], ["Fe", "6b", 0, 0.5, 0.5], ["In", "2a", 0, 0, 0], ["O", "12d", 0.25, 0, 0.5], ["O", "12e", 0.2663, 0, 0]], "relaxed_in": "r²SCAN+U (U = 2.5 eV on Fe)", "starting_structure": "a calculated one from the Alexandria database"}, "values": {"plasma_frequency_eV": 2.79, "rms_fermi_velocity_1e5_m_per_s": 6.69, "resistivity_times_mean_free_path_1e-16_ohm_m2": 44.4, "spin_polarisation_of_current_percent": 100}, "ground_state": {"method": "r²SCAN+U", "program": "dft", "energy_above_hull_meV_per_atom": 39, "magnetic_order": "ferromagnetic"}, "notes_on_the_results": {"notes": ["The mean plasma frequency is 2.79 eV for the majority spin and 0.09 eV for the minority spin, which add in squares. In these sums the two spins have 0.07 and 0.00 states per eV and atom. With one relaxation time, the current's spin polarisation is 100%, in favour of the majority spin.", "The remaining notes are on the crystal's structure and ground state.", "The Fe ions lie on a symmetry axis and, by a rough count from the net moment, may have their d level partly filled, and no run started from a Jahn–Teller distortion that alternates from ion to ion. So r²SCAN+U could have missed a gap that needs such a distortion, or an order of the orbitals or charges.", "The crystal comes out as a metal with its U, which suits insulators: a U favours moments, and an order of charges or orbitals that would open a gap can be missed."]}, "run_times": {"this_property": ["r²SCAN+U single point with band energies, 3 runs (20 atoms, 8×8×8 k-mesh, spin-polarised): from 15 s (bands at 20 k-points) to 66 s (bands at 320 k-points) on 16 vCPUs (AMD EPYC), summing to 1.8 min.", "BoltzTraP2, band interpolation and Boltzmann transport, 2 runs (20 atoms): 8 s (9 bands, 20 irreducible k-points) and 8 s (8 bands, 47 irreducible k-points) on 4 vCPUs (AMD EPYC).", "Together these used 30 vCPU-minutes."]}}